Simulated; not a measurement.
{"formula": "FrReO4", "space_group": "I4_1/a", "property": "refractive index and optical absorption", "method": {"name": "r²SCAN by independent particles, moved to HSE06's gap, without excitons, local fields, phonons or spin–orbit coupling", "program": "dft", "known_error": "In our tests on 54 crystals with direct gaps over 1.2 eV, it missed the refractive index measured below the gap by 3% on average, while Abbe numbers were about a quarter too high, and absorption near the edge was often only half the measured."}, "notes": ["If p, d or f levels of Re form a band edge, spin–orbit coupling mixes them, which can brighten a weak or forbidden transition, though not one that parity forbids.", "The onsets share the error of HSE06's gap. In our tests on 35 oxides of early transition metals to which it gave over 4 eV, HSE06's gap was always wider than the measured one, mostly an edge of absorption, by 1.0 eV on average.", "The remaining notes are on the crystal's structure and ground state.", "Nearly all the compounds of Fr from which the hull is built are copies of like elements' compounds, so a missing competing phase is likelier than usual.", "The gap in r²SCAN is typically 20 to 30% too narrow, by our tests."], "caution": "Some of these results are doubtful; see the notes after them.", "structure": {"origin_choice": 2, "cell": {"a": 6.2, "c": 14.128}, "sites": [["Fr", "4a", 0, 0.25, 0.125], ["Re", "4b", 0, 0.25, 0.625], ["O", "16f", 0.0955, 0.0424, 0.6953]], "relaxed_in": "r²SCAN", "starting_structure": "a guess, made by putting other elements into another crystal's structure, with its cell estimated from like compounds, by learned potentials and a fit to DFT's volumes"}, "values": {"refractive_index_at_long_wavelengths": 1.77, "electronic_permittivity": 3.12, "refractive_index_at_589_nm": 1.8, "refractive_index_at_589_nm_by_polarisation": {"across c": 1.8, "along c": 1.79}, "birefringence_at_long_wavelengths": 0.007, "birefringence_at_589_nm": 0.007, "abbe_number": 34, "onset_of_direct_absorption_at_1_per_μm_eV": 6.01, "onset_above_band_gap_eV": 0.05, "onset_of_direct_absorption_at_10_per_μm_eV": 6.07, "direct_absorption_at_589_nm_per_μm": 0, "efficiency_of_an_ideal_solar_cell_0.5_μm_thick_by_direct_absorption_percent": 0.0}, "ground_state": {"method": "r²SCAN", "program": "dft", "energy_above_hull_meV_per_atom": 0, "magnetic_order": "none"}, "notes_on_the_results": {"notes": ["Every transition is moved up by 1.07 eV, which makes the least direct gap 5.96 eV, as in HSE06. That is also its band gap.", "The transition across r²SCAN's least direct gap, at Γ, is forbidden or nearly so: its Kane energy 2|p|²/m is under 0.01 eV. The first transition at that point whose mean Kane energy is 1 eV or more lies 0.07 eV higher.", "The polarisations' onsets lie close together: their spread, from where one reaches 1 per μm to where all do, is 0.04 eV.", "Up to 13 eV, the mean ε₂, smoothed by 0.1 eV, has 6 peaks, of which the lowest in energy and the most prominent are 10 at 6.3 eV, 3.8 at 8.4 eV, 4.9 at 10.2 eV and 3.3 at 11.8 eV.", "Spin–orbit coupling, which is left out, narrows the least direct gap by 0.13 eV, and may move the onsets by as much."]}, "run_times": {"this_property": ["HSE06 single point with band energies (12 atoms, 3×3×3 k-mesh, bands at 6 k-points): 22 s on 16 vCPUs (Intel Xeon).", "r²SCAN single point with independent-particle optics, 2 runs (12 atoms, 75 k-points): 34 s (1 k-point for the optics, 40 empty bands) and 5.9 min (61 empty bands, k·p interpolation between the k-points) on 4 vCPUs (Intel Xeon).", "Together these used 32 vCPU-minutes."]}}